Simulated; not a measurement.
{"formula": "Cs2PbNpS4", "space_group": "P2/m", "property": "electric field gradients and quadrupole couplings", "method": {"name": "r²SCAN+rVV10", "program": "dft", "known_error": "In our tests on 74 crystals, none a known magnet or with a U, 83 quadrupole couplings lay typically 10% from the measured ones, but small ones can be far off, and in four salts with nearly degenerate d orbitals Fe's Mössbauer splittings were mostly 1.6 to 3 times too large."}, "notes": ["The gradients are for atoms at rest. Vzz is the tensor's principal value of largest size. A coupling is the size of eQVzz/h, for the isotope's tabulated quadrupole moment Q (Stone, IAEA, INDC(NDS)-0833, 2021). A site's number counts its element's sites in the structure's order.", "Spin–orbit coupling is left out, which can move the gradients at and beside Pb and Np. In our tests it moved some heavy elements' by next to nothing, and Bi's in Bi₂Se₃ by over half.", "We haven't compared a gradient at Pb with measurement, so the known error doesn't cover it.", "The gradients are those of the magnetic state, whose order, uneven filling of the orbitals or slight distortion can give a site a gradient or an asymmetry that the structure's symmetry forbids. Where it makes a site's atoms differ, the largest is given. An NQR line leaves out the hyperfine field of that order, which would split it.", "The remaining notes are on the crystal's structure and ground state.", "A partly filled 5f shell has several states in r²SCAN, and a calculation can end in one that is up to 0.1 eV per atom above the lowest, with another gap and another ranking of the magnetic orders.", "The ground state's moments on neptunium are the spins alone, without the orbital moments that spin–orbit coupling brings. The real moments on neptunium, and their order, may be quite different, or they may vanish.", "r²SCAN puts the filled 5f levels of neptunium too high and the empty ones too low, so the real gap may be much wider than r²SCAN's.", "r²SCAN+rVV10 can choose the wrong magnetic order, or give one to a crystal that really has none."], "caution": "Some of these results are doubtful; see the notes after them.", "structure": {"cell": {"a": 7.36, "b": 4.182, "c": 8.291, "beta": 106.47}, "sites": [["Cs", "1a", 0, 0, 0], ["Cs", "1e", 0.5, 0.5, 0], ["Pb", "1f", 0, 0.5, 0.5], ["Np", "1g", 0.5, 0, 0.5], ["S", "2m", 0.2594, 0, 0.6876], ["S", "2n", 0.2923, 0.5, 0.3165]], "relaxed_in": "r²SCAN+rVV10", "starting_structure": "a calculated one from the Alexandria database"}, "values": {"sites": {"Cs1": {"Vzz_1e21_V_per_m2": -12.6, "asymmetry": 0.23, "isotope": "133Cs", "quadrupole_coupling_size_MHz": 1.05, "highest_NQR_line_MHz": 0.223}, "Cs2": {"Vzz_1e21_V_per_m2": -17.3, "asymmetry": 0.21, "isotope": "133Cs", "quadrupole_coupling_size_MHz": 1.44, "highest_NQR_line_MHz": 0.306}, "Pb": {"Vzz_1e21_V_per_m2": 3.88, "asymmetry": 0.16}, "Np": {"Vzz_1e21_V_per_m2": null}, "S1": {"Vzz_1e21_V_per_m2": -2.0, "asymmetry": 0.44, "Vzz_axis": "at 30° to its shortest bond (to Np)", "isotope": "33S", "quadrupole_coupling_size_MHz": 3.36, "highest_NQR_line_MHz": 1.73}, "S2": {"Vzz_1e21_V_per_m2": 1.71, "asymmetry": 0.82, "Vzz_axis": "at 74° to its shortest bond (to Np)", "isotope": "33S", "quadrupole_coupling_size_MHz": 2.88, "highest_NQR_line_MHz": 1.59}}}, "ground_state": {"method": "r²SCAN+rVV10", "program": "dft", "energy_above_hull_meV_per_atom": 0, "magnetic_order": "antiferromagnetic"}, "notes_on_the_results": {"notes": ["In 10²¹ V/m², Vzz comes out as +17.0 (asymmetry 0.39) at Np. That isn't given as a value, since the f shell may be partly filled, and this calculation can't be relied on for which of its orbitals are filled.", "By Löwdin's projections, S1's p orbital along the axis of Vzz holds 1.56 electrons, and the two across it 1.54 each on average; S2's p orbital along the axis of Vzz holds 1.53 electrons, and the two across it 1.55 each on average. These counts move charge from anions to cations, so they compare only between sites with like neighbours, and to about 0.03 electron. In our tests an imbalance of under 0.2 electron followed the gradient poorly.", "Where the asymmetry is near 1, Vzz's sign and axis say little."]}, "run_times": {"this_property": ["r²SCAN+rVV10 single point with electric field gradients (16 atoms, 80 k-points, spin-polarised): 83 s on 16 vCPUs (Intel Xeon).", "r²SCAN+rVV10 single point (16 atoms, 80 k-points, spin-polarised): 60 s on 16 vCPUs (AMD EPYC).", "Together these used 38 vCPU-minutes."]}}